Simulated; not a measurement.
{"formula": "AgGa2Sn", "space_group": "C2/c", "property": "orbital make-up of the electronic states", "method": {"name": "r²SCAN, with Löwdin's projections of the states", "program": "our DFT code", "known_error": "In our tests on 61 crystals, our DFT code and VASP agreed within 0.05 eV on a centre and 1 point on a share nine times in ten, but another choice of orbitals often changes a share by 10 to 60% of itself, and typically moves a centre by 0.1 eV, or by 0.3 for an early metal's d and 0.7 for a metal's p."}, "notes": ["Our DFT code projects the states on free atoms' orbitals, made orthogonal by Löwdin's method, and our own script averages over energy, so counts and shares are approximate.", "A shell's centre is the mean energy of the middle 80% of its filled states, over all its element's atoms, and its marks are the means around their 10% and 90% points. Its count includes its share of the bonds, so a formally empty shell has one too.", "Energies are from the Fermi level, and states are counted down to −12 eV, or −17 for Ga 4s, Ga 4p, Sn 5s and Sn 5p. A shell may have gaps between its marks, so its centre is a mean and needn't be a level. Weight in a distant band can pull a mark far out, and the centre too.", "Densities of states are of both spins, and are converged to about 5%, except beside narrow peaks and in dips. Those at the Fermi level are averaged over about 0.1 eV, so beside a steep edge they take in its tail.", "The rest of the states lies in shells that aren't named, such as most elements' outer s, or in no orbital, as between the atoms. Most metals' empty p shells aren't projected on, so their neighbours' counts and shares take in part of that weight.", "These states are calculated without spin–orbit coupling, which would split Sn 5p.", "The remaining notes are on the crystal's structure and ground state.", "r²SCAN puts grey tin, the reference for Sn, about 0.1 eV per atom too far below white tin, the metal (against the real difference in Mehl et al., arXiv:2010.07168). So a metal's formation energy can be about 0.1 eV too high for each Sn atom, as our fit to measured intermetallics also finds, with a wide scatter. That changes its energy above the hull only where elemental Sn is a competing phase."], "structure": {"cell": {"a": 6.62, "b": 11.276, "c": 5.484, "beta": 125.67}, "sites": [["Ag", "4e", 0, 0.0123, 0.25], ["Ga", "8f", 0.0744, 0.2092, 0.0346], ["Sn", "4e", 0, 0.4261, 0.25]], "relaxed_in": "r²SCAN", "starting_structure": "a calculated one from the Alexandria database"}, "values": {"filled_shells": {"Ag 4d": {"electrons_per_atom": 9.7, "centre_eV": -5.41, "lower_mark_eV": -6.6, "upper_mark_eV": -4.2}, "Ga 4s": {"electrons_per_atom": 1.3, "centre_eV": -5.84, "lower_mark_eV": -9.7, "upper_mark_eV": -1.4}, "Ga 4p": {"electrons_per_atom": 2.0, "centre_eV": -3.84, "lower_mark_eV": -8.7, "upper_mark_eV": -0.6}, "Sn 5s": {"electrons_per_atom": 1.6, "centre_eV": -6.66, "lower_mark_eV": -9.7, "upper_mark_eV": -1.7}, "Sn 5p": {"electrons_per_atom": 2.4, "centre_eV": -3.17, "lower_mark_eV": -7.5, "upper_mark_eV": -0.6}}, "states_at_the_fermi_level_per_eV_per_atom": 0.34, "mean_states_per_eV_per_atom_in_ranges_from_the_fermi_level": {"−1.5 to 0 eV": 0.39, "−0.3 to 0 eV": 0.38, "0 to 0.3 eV": 0.34, "0 to 1.5 eV": 0.38}, "shares_at_the_fermi_level_percent": {"Ga 4p": 42, "Sn 5p": 27, "Ga 4s": 13, "Sn 5s": 6, "Ag 4d": 4, "the rest": 7}, "states_at_the_fermi_level_per_eV_per_atom_of_its_element": {"Ag 4d": 0.055, "Ga 4s": 0.089, "Ga 4p": 0.29, "Sn 5s": 0.085, "Sn 5p": 0.37}}, "ground_state": {"method": "r²SCAN", "program": "our DFT code", "energy_above_hull_meV_per_atom": 130, "magnetic_order": "none"}, "notes_on_the_results": {"notes": ["Within 1.5 eV of the Fermi level the density of states, per eV and atom and averaged over about 0.1 eV, is highest (0.46) at −0.90 eV. Within 1.5 eV of the Fermi level it is lowest (0.32) at −1.25 eV."]}, "run_times": {"this_property": ["Our DFT code, r²SCAN single point with density of states (8 atoms, 8×8×8 k-mesh, 14×14×14 k-mesh for the density of states): 81 s on 16 vCPUs (Intel Xeon)."]}}